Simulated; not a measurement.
{"formula": "Y4Ga2O9", "space_group": "P2_1/c", "property": "spin–orbit splittings at the band edges", "method": {"name": "r²SCAN with spin–orbit coupling", "program": "dft", "known_error": "In our tests on 11 semiconductors with no atom heavier than tellurium, r²SCAN's split-off energies were typically 5% under the measured ones (in Carrier and Wei, arXiv:cond-mat/0403409), while its gaps are usually too narrow, and its spin splittings have had only one test against measurement (Sakano et al., arXiv:1205.3005)."}, "notes": ["The bands, and so the gap, were made self-consistent with spin–orbit coupling, with no atom moved.", "The crystal has an inversion, which with time reversal keeps every level twofold, so no band's spins are split.", "The remaining notes are on the crystal's structure and ground state.", "The gap in r²SCAN is typically 20 to 30% too narrow, by our tests."], "caution": "The crystal's structure or ground state is in some doubt; see the notes after the results.", "values": {"r²SCAN_gap_without_the_coupling_eV": 4.28, "r²SCAN_gap_with_the_coupling_eV": 4.27, "valence_top_at": "Γ", "conduction_bottom_at": "Γ", "valence_spin_splitting_meV": 0, "valence_spin_splitting_coefficient_α_eV_Å": 0, "conduction_spin_splitting_meV": 0, "conduction_spin_splitting_coefficient_α_eV_Å": 0}, "structure": {"cell": {"a": 7.379, "b": 10.587, "c": 11.321, "beta": 108.04}, "sites": [["Y", "4e", 0.0202, 0.102, 0.301], ["Y", "4e", 0.1624, 0.6188, 0.5848], ["Y", "4e", 0.3418, 0.1265, 0.9392], ["Y", "4e", 0.4791, 0.6158, 0.2198], ["Ga", "4e", 0.2091, 0.1725, 0.6244], ["Ga", "4e", 0.3431, 0.6694, 0.8923], ["O", "4e", 0.068, 0.2352, 0.4749], ["O", "4e", 0.0785, 0.5083, 0.3942], ["O", "4e", 0.2084, 0.744, 0.2517], ["O", "4e", 0.2118, 0.0051, 0.6529], ["O", "4e", 0.2328, 0.2438, 0.2716], ["O", "4e", 0.3041, 0.5064, 0.8405], ["O", "4e", 0.3675, 0.7346, 0.0456], ["O", "4e", 0.4315, 0.2559, 0.1123], ["O", "4e", 0.4358, 0.5068, 0.6082]], "relaxed_in": "r²SCAN", "starting_structure": "a calculated one from the Materials Project"}, "ground_state": {"method": "r²SCAN", "program": "dft", "energy_above_hull_meV_per_atom": 29, "magnetic_order": "none"}, "notes_on_the_results": {"notes": ["Without the coupling, neither edge is a threefold level that lies clear of the other bands, so no split-off energy is given.", "The remaining notes are on the crystal's structure and ground state.", "Learned potentials relaxed some other structures of this formula and put them higher, and DFT didn't calculate them, so one may still be lower."]}, "run_times": {"this_property": ["r²SCAN+SOC single point with band energies (60 atoms, 12 k-points, with a search for the band edges over many further k-points): 78 s on 16 vCPUs (AMD EPYC)."]}}